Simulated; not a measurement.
{"formula": "ScFe22B6", "space_group": "Fm-3m", "property": "orbital make-up of the electronic states", "method": {"name": "r²SCAN, with Löwdin's projections of the states", "program": "our DFT code", "known_error": "In our tests on 61 crystals, our DFT code and VASP agreed within 0.05 eV on a centre and 1 point on a share nine times in ten, but another choice of orbitals often changes a share by 10 to 60% of itself, and typically moves a centre by 0.1 eV, or by 0.3 for an early metal's d and 0.7 for a metal's p."}, "notes": ["Our DFT code projects the states on free atoms' orbitals, made orthogonal by Löwdin's method, and our own script averages over energy, so counts and shares are approximate.", "A shell's centre is the mean energy of the middle 80% of its filled states, over all its element's atoms, and its marks are the means around their 10% and 90% points. Its count includes its share of the bonds, so a formally empty shell has one too.", "Energies are from the Fermi level, and states are counted down to −12 eV, or −17 for Sc 3d and B 2p. A shell may have gaps between its marks, so its centre is a mean and needn't be a level. Weight in a distant band can pull a mark far out, and the centre too.", "Densities of states are of both spins, and are converged to about 5%, except beside narrow peaks and in dips. Those at the Fermi level are averaged over about 0.1 eV, so beside a steep edge they take in its tail.", "The rest of the states lies in shells that aren't named, such as most elements' outer s, or in no orbital, as between the atoms. Most metals' empty p shells aren't projected on, so their neighbours' counts and shares take in part of that weight.", "The d shell of Sc is wide enough to take in part of the neighbours' states, so its weight in the filled states and at the Fermi level can be too high.", "The remaining notes are on the crystal's structure and ground state.", "r²SCAN puts the magnetic metals Cr, Fe and Co too low in energy beside many of their compounds, so one that has been made can seem unstable, most of all where that element is among its competing phases.", "r²SCAN can give a metal moments that are too large, or that the real one lacks, and can choose the wrong order."], "values": {"filled_shells": {"Sc 3d": {"electrons_per_atom": 2.1, "centre_eV": -2.61, "lower_mark_eV": -6.3, "upper_mark_eV": -0.5}, "Fe 3d": {"electrons_per_atom": 6.7, "centre_eV": -2.75, "lower_mark_eV": -4.9, "upper_mark_eV": -1.0}, "B 2p": {"electrons_per_atom": 2.9, "centre_eV": -4.31, "lower_mark_eV": -6.4, "upper_mark_eV": -1.5}}, "states_at_the_fermi_level_per_eV_per_atom": 0.46, "mean_states_per_eV_per_atom_in_ranges_from_the_fermi_level": {"−1.5 to 0 eV": 0.82, "−0.3 to 0 eV": 0.43, "0 to 0.3 eV": 0.63, "0 to 1.5 eV": 0.68}, "shares_at_the_fermi_level_percent": {"Fe 3d": 83, "B 2p": 7, "Sc 3d": 2, "the rest": 8}, "states_at_the_fermi_level_per_eV_per_atom_of_its_element": {"Sc 3d": 0.31, "Fe 3d": 0.5, "B 2p": 0.15}}, "structure": {"cell": {"a": 10.726}, "sites": [["Sc", "4a", 0, 0, 0], ["Fe", "8c", 0.25, 0.25, 0.25], ["Fe", "32f", 0.3839, 0.3839, 0.3839], ["Fe", "48h", 0, 0.1749, 0.1749], ["B", "24e", 0.2707, 0, 0]], "relaxed_in": "r²SCAN", "starting_structure": "a calculated one from the Alexandria database"}, "ground_state": {"method": "r²SCAN", "program": "our DFT code", "energy_above_hull_meV_per_atom": 65, "magnetic_order": "ferromagnetic"}, "notes_on_the_results": {"notes": ["Within 1.5 eV of the Fermi level the density of states, per eV and atom and averaged over about 0.1 eV, is highest (1.64) at −1.45 eV. Within 1.5 eV of the Fermi level it is lowest (0.43) at −0.25 eV."]}, "run_times": {"this_property": ["Our DFT code, r²SCAN single point with density of states (29 atoms, 6×6×6 k-mesh, 11×11×11 k-mesh for the density of states, spin-polarised): 47 s on 16 vCPUs (AMD EPYC)."]}}